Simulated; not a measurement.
{"formula": "Ba3AlO5", "space_group": "I4/mcm", "property": "surface energy and work function", "of": {"face": "(0 0 1)", "termination": "half a plane of Ba2O, with 2 O at 1.81 Å beneath it as cut"}, "method": {"name": "r²SCAN on a slab", "program": "dft", "known_error": "In our r²SCAN tests on four faces of Fe and Ni, work functions were 0.25 to 1.0 eV too low, and Fe's mean surface energy matched measurement; other magnets' are untested."}, "notes": ["The slab was started in the crystal's magnetic order, and no other was tried at the face.", "The surface stress is rough: in our test on one face of a metal, it went from 0.8 to 1.9 N/m with the mesh and the thickness.", "The moments are sizes, for each element's outermost atoms, however deep those lie. Each is within a sphere whose radius is about 0.4 of its atom's shortest bond, so a change in that bond at the face changes the value by that alone.", "The cut leaves half of one plane on each side, and a face that ends in a whole plane can have very different values.", "The cut breaks 34.4 Ba–O (2.64 to 2.92 Å) bonds per nm², for the two new faces together.", "The slab is bare and stoichiometric. A learned potential (PET-OMat) chose its cut and starting positions, from which r²SCAN relaxed it. A reconstruction may have been missed, and no other thickness was tried.", "The remaining notes are on the crystal's structure and ground state.", "Without a U, r²SCAN can turn an insulating oxide or halide with moments into a metal.", "r²SCAN can give a metal moments that are too large, or that the real one lacks, and can choose the wrong order."], "structure": {"cell": {"a": 7.23, "c": 11.661}, "sites": [["Ba", "4a", 0, 0, 0.25], ["Ba", "8h", 0.1769, 0.6769, 0], ["Al", "4b", 0, 0.5, 0.25], ["O", "4c", 0, 0, 0], ["O", "16l", 0.1345, 0.6345, 0.3449]], "relaxed_in": "r²SCAN", "starting_structure": "a calculated one from the Alexandria database", "slab": {"atoms": 36, "thickness_A": 11.7, "surface_cell": {"a": 7.23, "b": 7.23, "gamma": 90.0}}}, "values": {"surface_energy_J_per_m2": 1.09, "work_function_eV": 2.63, "tensile_surface_stress_averaged_over_directions_N_per_m": 0.6, "outer_atoms_move_out_from_slab_middle_A": {"Ba": -0.19, "O": -0.27}, "moment_within_spheres_of_topmost_atoms_μB": {"O": 0.07}, "their_moment_within_spheres_in_the_crystal_μB": {"O": 0.43}}, "ground_state": {"method": "r²SCAN", "program": "dft", "energy_above_hull_meV_per_atom": 55, "magnetic_order": "ferromagnetic"}, "notes_on_the_results": {"notes": ["Another cut of this face gives 1.11 J/m², as the mean of its two sides."]}, "run_times": {"this_property": ["The learned potential PET-OMat, first guess at the structure, which DFT may not use (18 atoms): 10 s on 4 vCPUs (AMD EPYC).", "The learned potential PET-OMat, screening and relaxations of candidate slabs, 3 runs (at most 96 atoms): from 59 s (1 face) to 9.9 min (13 faces) on 16 vCPUs (AMD EPYC), summing to 12 min.", "r²SCAN relaxation in a fixed cell, 5 runs (25 k-points, spin-polarised, cell with vacuum): from 34 s (36 atoms, 5 steps) to 3.9 min (36 atoms, 8 steps) on 16 vCPUs (AMD EPYC), summing to 11 min.", "r²SCAN single point, 8 runs (spin-polarised): from 49 s (18 atoms, 637 k-points) to 5.7 min (36 atoms, 56 k-points, cell with vacuum) on 16 vCPUs (AMD EPYC), summing to 17 min.", "Together these used 11 vCPU-hours.", "These runs were for 5 cuts of its faces together."]}}